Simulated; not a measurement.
{"formula": "CdSb2", "space_group": "Pna2_1", "property": "Pockels effect", "method": {"name": "r²SCAN perturbation theory for χ⁽²⁾, the Raman tensors and the Born charges, and r²SCAN+rVV10 finite displacements for the vibrations at Γ, in a clamped cell at 0 K and at low optical frequency", "program": "The DFT code, with our own scripts for combining those by Veithen, Gonze and Ghosez's formula", "known_error": "In our tests on three crystals whose gaps in r²SCAN are under 1.5 eV, CdSe's r was 0.9 times the measured one, GaAs's 1.4 times, and CuCl's had the wrong sign."}, "notes": ["r is in Voigt's notation, with x, y and z along a, b and c. Symmetry gives the entries that aren't listed, and all change sign in the inverted crystal.", "Each largest value is over all polarisations of the light and directions of the field. The field's sense, which isn't given, is the one that makes r positive, and its parts' signs follow that.", "A field E changes the refractive index n by −n³rE/2.", "A direction in square brackets is a lattice vector's.", "The values leave out spin–orbit coupling.", "The remaining notes are on the crystal's structure and ground state.", "Without spin–orbit coupling, a narrow gap in r²SCAN+rVV10 of a compound of Sb, Te, Hg or Tl can be too wide as well as too narrow."], "structure": {"cell": {"a": 11.131, "b": 6.187, "c": 6.156}, "sites": [["Cd", "4a", 0.1482, 0.1068, 0], ["Sb", "4a", 0.0036, 0.7591, 0.1597], ["Sb", "4a", 0.142, 0.423, 0.3297]], "relaxed_in": "r²SCAN+rVV10", "starting_structure": "a guess, made by putting other elements into another crystal's structure, and relaxing or resizing it with learned potentials"}, "values": {"largest_r_pm_per_V": 2.93, "largest_n3r_pm_per_V": 127, "largest_n3r_over_the_permittivity_along_the_field_pm_per_V": 9.32, "of_the_largest_r": {"light_polarised": "along [011]", "field": "at θ = 58° from z and φ = 90° from x", "electrons_part_pm_per_V": 2.51, "ions_part_pm_per_V": 0.42, "clamped_permittivity_along_the_field": 13.6, "vibrations_that_give_most": [{"frequency_cm-1": 116, "part_pm_per_V": 0.28, "kinetic_energy": "70% on Cd and 30% on Sb"}, {"frequency_cm-1": 46, "part_pm_per_V": 0.28, "kinetic_energy": "54% on Sb and 46% on Cd"}]}, "r_pm_per_V": {"r42": 2.48, "r13": -1.96, "r51": -1.94, "r33": 1.68, "r23": 1.43}, "electrons_parts_pm_per_V": {"r42": 1.81, "r13": -1.8, "r51": -1.66, "r33": 1.8, "r23": 1.86}, "ions_parts_pm_per_V": {"r42": 0.66, "r13": -0.16, "r51": -0.28, "r33": -0.12, "r23": -0.43}, "refractive_indices_for_light_polarised": {"along a": 3.395, "along b": 3.486, "along c": 3.532}}, "ground_state": {"method": "r²SCAN+rVV10", "program": "dft", "energy_above_hull_meV_per_atom": 38, "magnetic_order": "none"}, "notes_on_the_results": {"notes": ["The electrons' response keeps r²SCAN's own gap, which is about 0.9 eV on its k-mesh, though a mesh can miss the band edges. The cell is clamped, as above its acoustic resonances, so the part that a piezoelectric strain adds is left out.", "The product n³r is largest for about the same light and field as r.", "The ratio of n³r to the clamped permittivity along the field is largest for about the same light and field as r.", "The remaining notes are on the crystal's structure and ground state.", "Another structure of this formula, one built by analogy with a form of CdAs₂, in space group I4_122, lies 18 meV per atom below the crystal."]}, "run_times": {"this_property": ["r²SCAN DFPT Raman tensors and χ⁽²⁾ with their ground state (12 atoms, 32 k-points, 600-point k-mesh for the density and further k-points of its own for the field's response): 55 min on 16 vCPUs (Intel Xeon).", "r²SCAN+rVV10 finite-difference Γ-point phonons with their ground state (12 atoms, 75 k-points): 2.1 min on 16 vCPUs (AMD EPYC).", "r²SCAN DFPT permittivity and Born charges with their ground state (12 atoms, 75 k-points, 405-point k-mesh for the density and further k-points of its own for the field's response): 3.1 min on 16 vCPUs (AMD EPYC).", "Together these used 16 vCPU-hours."]}}